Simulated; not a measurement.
{"formula": "ZrSe2", "space_group": "I4/m", "property": "band gap", "method": {"name": "HSE06, without phonons or spin–orbit coupling, but for the values that name the coupling", "program": "dft", "known_error": "In our tests on 150 semiconductors to which it gave 1 to 4 eV, HSE06 missed the measured gap by 0.3 eV on average, and was up to about 1 eV too narrow in ionic ones."}, "notes": ["HSE06's band edges were sought on its k-mesh, at points where the ground state's bands lie at or near their edges, and where its own levels pointed to a narrower gap. So a place that symmetry doesn't fix is usually taken from those bands, and is only rough.", "In our tests on 16 gaps under 4 eV, HSE06 with the coupling was 0.2 eV narrower than measured on average, and it can be 1 eV narrower in an ionic crystal.", "Coordinates of k are in the reciprocal axes of the conventional cell."], "values": {"band_gap_eV": 1.27, "gap_type": "indirect", "valence_top_at": "Γ", "conduction_bottom_at": "zone-boundary point k = (1, 0, 0)", "least_direct_gap_eV": 1.33, "least_direct_gap_at": "near k = (0.24, 0.43, 0)", "band_gap_with_spin_orbit_eV": 1.19}, "measured": ["Measured on ZrSe2 (P-3m1): band gap 1.2 eV.", "Measured on ZrSe2 (1T, P-3m1): band gap 1.1 eV.", "Measured on ZrSe2 (P-3m1): optical gap 1.2 eV (nominal composition, actually Se-deficient, optical measurements).", "Measured on ZrSe2 (P-3m1): smallest direct gap 1.61 eV."], "structure": {"cell": {"a": 13.777, "c": 3.814}, "sites": [["Zr", "8h", 0.1627, 0.3302, 0], ["Se", "8h", 0.0374, 0.6661, 0], ["Se", "8h", 0.3067, 0.6456, 0]], "relaxed_in": "r²SCAN+rVV10", "starting_structure": "a calculated one from the Open Quantum Materials Database"}, "ground_state": {"method": "r²SCAN+rVV10", "program": "dft", "energy_above_hull_meV_per_atom": 92, "band_gap_eV": 0.91, "magnetic_order": "none"}, "notes_on_the_results": {"notes": ["The gap with spin–orbit coupling is HSE06's, less the 0.08 eV that the coupling takes from the gap in r²SCAN on this structure.", "The remaining notes are on the crystal's structure and ground state.", "The crystal lies 92 meV per atom above another structure of this formula, one from the Materials Project in space group P-3m1."]}, "run_times": {"this_property": ["HSE06 single point with band energies (12 atoms, 40 k-points, bands at 5 k-points): 33 s on 16 vCPUs (AMD EPYC).", "r²SCAN single point, 2 runs (12 atoms): 7 s (24 k-points) and 13 s (135 k-points) on 4 vCPUs (AMD EPYC).", "r²SCAN single point with band energies (12 atoms, 81 k-points, bands at 68 k-points): 13 s on 16 vCPUs (AMD EPYC).", "r²SCAN single point with band energies, 2 runs (12 atoms, 81 k-points): 13 s (bands at 10 k-points) and 23 s (bands at 33 k-points) on 4 vCPUs (AMD EPYC).", "r²SCAN+SOC single point with band energies (12 atoms, 40 k-points, with a search for the band edges over many further k-points): 21 s on 16 vCPUs (AMD EPYC).", "Together these used 22 vCPU-minutes.", "Of these, the runs added for a study of the band edges with spin–orbit coupling (methods run: r²SCAN, r²SCAN+SOC) used 13 vCPU-minutes.", "A calculation may also rest on runs that weren't added for it."]}}